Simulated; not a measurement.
{"material": "amorphous SiO₂/largely crystalline HfO₂ with an oxide layer of 75% Ta and 25% Ba", "family": "dipole layers between amorphous silica and largely crystalline hafnia", "design": {"dopant": "Ta", "codopant": "Ba", "share": 25}, "added_cations_1e14_per_cm2": {"Ba": 1.81, "Ta": 5.44}, "method": "Learned potentials made this structure. NEP89 quenched the two films, and PET-MAD relaxed them, and then, with every mass set to 25 u, melted the middle of the stack at 5000 K, held it at 3200 K for 4.5 ps, cooled it to 1400 K in 9 ps and then to 100 K, and relaxed it. r²SCAN at 500 eV (PAW, Γ point, dipole correction) then relaxed it for up to 12 steps, towards 0.12 eV/Å. Atoms tagged 0 stayed where the potentials put them, and those tagged 2 moved as one body. The undoped stacks' and crystalline oxides' values were calculated beforehand in the DFT code, with the same PAW files. A threshold shift is the vacuum step of a blank, which is the same stack with a layer of HfO₂, less this stack's.", "check_against_measurements": "This method missed its check: for six elements, differences between mean shifts were 0.32 V off, where 0.25 was allowed and predicting no change gives 0.44. That supports a large change's direction, and not its size. The other quantities are unchecked. No measured shift was compared for Ba.", "limits": "There is no silicon channel, gate metal or fixed charge, and the layer was put at the interface by hand. The potentials have no explicit long-range electrostatics. PET-MAD's energies favour large dipoles more than r²SCAN's do, so it probably exaggerates differences between layers. The slab's free faces can set its gap. The melt's height is fixed by an assumed volume for each oxide, which the added thickness mostly repeats.", "note": "This is one small glass. Its step scatters from glass to glass by 0.6 to 1.2 V, depending on the layer, so only the mean of many is a prediction. A state's shares are as the DFT code divides it among the atoms, and another division would give other shares.", "zero_of_the_shifts": "The blank only adds HfO₂ to HfO₂, which should shift nothing, yet its vacuum step lies 0.26 ± 0.05 V from that of the stack with no layer, for an unknown cause. So the zero of these shifts is unsure by about that much, and those from the blank were mostly more negative than the measured ones.", "threshold_shift_of_all_cells_V": {"mean": -0.51, "standard_error": 0.082, "cells": 127, "mean_from_the_stack_with_no_layer": -0.246}, "r2SCAN": {"vacuum_step_hafnia_less_silica_eV": -0.061, "slab_gap_eV": 3.575, "highest_filled_state_shares": {"O": 0.95, "Si": 0.0, "Hf": 0.05, "Ba": 0.0, "Ta": 0.0}, "lowest_empty_state_shares": {"O": 0.35, "Si": 0.01, "Hf": 0.02, "Ba": 0.01, "Ta": 0.62}, "threshold_shift_V": -1.566, "largest_force_left_eV_per_angstrom": 0.081, "dopants": {"Ba": {"effective_coordination_number": 5.68, "oxygen_bond_angstrom": 2.753, "share_of_its_oxygens_on_Si": 0.36, "share_of_its_oxygens_on_Hf": 0.45}, "Ta": {"effective_coordination_number": 4.88, "oxygen_bond_angstrom": 1.926, "share_of_its_oxygens_on_Si": 0.38, "share_of_its_oxygens_on_Hf": 0.38}}, "Si_O_Si_bridges": 43, "oxygens_on_one_Si": 10, "O_O_bonds": 0}, "structure_from_the_learned_potentials": {"cell_angstrom": [10.5, 10.5, 30.0], "elements": "O O O Si O Si Si Si O O O O O O Si O Si Si O O O O O O Si O Si O O Si Si Si O Si O O O Si Si O O O O O O O O Si O O O Si O Si O O O O O O Si O Si O Si O Si O Si O Si O O O O O O O Hf O O O O O O Hf Hf Hf O Hf O Hf O O Hf O O O O O O O O O O Hf O O Hf O O O O Hf O Hf Hf O O O O Hf O Hf O O Hf O O O Hf Hf O O Hf Hf Hf Hf O Hf Hf O O Hf O Ba O Ta O O O O Ta O O O Ta Ba O Ta Ta O O Ta O O O O O", "tags": "1010001111111110011110001100010101011111001110111010111000000010011100001121121121221222111112221212112112221122111122222121122111112122222122211111111111111111111111111", "positions_angstrom": [[6.322, 7.859, 11.506], [4.009, 0.845, 5.924], [4.555, 9.608, 12.533], [4.506, 9.771, 6.039], [3.148, 3.468, 6.391], [2.521, 4.906, 6.988], [3.704, 5.062, 9.915], [9.372, 2.92, 9.405], [6.8, 0.237, 12.108], [10.477, 5.831, 10.688], [8.757, 2.043, 15.291], [0.439, 0.006, 11.603], [2.682, 5.952, 10.743], [10.137, 0.071, 14.334], [6.045, 1.714, 12.222], [4.399, 2.02, 8.284], [7.486, 9.611, 6.23], [3.944, 2.077, 9.899], [4.984, 1.608, 13.475], [2.646, 1.184, 10.415], [5.451, 7.882, 17.153], [7.993, 0.663, 6.089], [10.472, 0.589, 6.473], [8.596, 8.468, 5.816], [5.836, 9.468, 11.564], [7.668, 6.163, 9.864], [9.773, 7.464, 6.372], [3.448, 8.718, 5.328], [9.188, 4.302, 8.501], [1.157, 1.438, 11.067], [3.411, 1.947, 6.986], [8.964, 6.44, 10.778], [0.634, 7.739, 5.482], [1.726, 6.325, 14.163], [2.069, 1.305, 7.645], [2.169, 10.131, 13.674], [1.375, 6.919, 12.671], [9.23, 0.55, 15.667], [1.33, 6.705, 11.07], [8.431, 3.257, 10.658], [2.666, 6.396, 6.28], [0.243, 10.16, 8.869], [9.264, 8.065, 10.433], [3.422, 3.542, 10.306], [3.214, 2.113, 18.27], [9.349, 5.873, 6.299], [5.67, 9.808, 9.975], [0.796, 0.341, 13.198], [1.281, 8.026, 10.12], [8.902, 1.745, 8.367], [5.258, 1.863, 10.816], [9.834, 4.478, 7.013], [5.186, 5.467, 10.476], [8.266, 3.875, 12.142], [0.29, 2.413, 10.084], [1.863, 9.152, 7.168], [10.144, 7.732, 7.949], [6.03, 9.548, 5.457], [9.42, 3.087, 6.207], [0.948, 4.583, 7.162], [9.185, 1.55, 6.767], [3.348, 5.159, 8.345], [6.203, 6.714, 10.297], [7.209, 9.273, 7.793], [2.166, 7.961, 6.053], [6.906, 3.064, 12.608], [10.45, 8.569, 9.345], [8.371, 5.562, 12.134], [1.078, 0.036, 7.529], [4.611, 9.432, 7.636], [5.838, 8.989, 8.591], [5.655, 7.423, 8.98], [0.592, 2.806, 18.904], [0.635, 5.908, 19.081], [1.684, 4.347, 24.62], [5.758, 2.747, 19.032], [8.373, 7.778, 20.768], [4.123, 0.838, 24.67], [9.832, 1.006, 19.172], [8.535, 2.703, 18.856], [1.719, 2.601, 22.663], [9.151, 4.617, 15.931], [1.683, 0.847, 24.616], [6.936, 7.842, 24.621], [0.517, 0.852, 21.002], [5.561, 4.341, 23.147], [0.312, 4.344, 23.144], [8.229, 6.09, 24.244], [0.559, 4.279, 21.057], [7.189, 2.632, 20.539], [3.05, 4.142, 20.472], [1.979, 6.164, 20.55], [5.923, 6.07, 19.087], [4.126, 4.34, 24.671], [5.56, 0.84, 23.148], [9.374, 0.843, 24.672], [3.141, 7.952, 20.815], [1.721, 9.592, 22.662], [5.095, 9.586, 15.225], [9.376, 4.342, 24.67], [1.354, 0.458, 18.784], [9.121, 9.597, 19.237], [9.692, 2.595, 22.854], [3.193, 0.934, 20.698], [8.351, 4.309, 20.881], [8.227, 9.59, 24.246], [9.697, 9.595, 22.857], [4.444, 2.59, 22.857], [7.469, 9.606, 20.585], [3.293, 1.194, 15.633], [6.971, 6.093, 22.661], [9.695, 6.093, 22.851], [5.575, 0.827, 17.206], [4.613, 4.503, 19.244], [5.863, 7.909, 20.966], [9.811, 4.351, 19.444], [8.226, 2.592, 24.247], [4.446, 9.589, 22.854], [6.972, 9.587, 22.663], [6.935, 4.344, 24.617], [1.685, 7.841, 24.614], [4.683, 0.882, 19.238], [1.722, 6.089, 22.658], [9.861, 7.648, 19.264], [0.57, 7.808, 21.019], [4.446, 6.09, 22.854], [0.31, 0.846, 23.147], [5.873, 0.818, 20.912], [8.367, 0.958, 20.705], [5.794, 4.374, 21.007], [2.03, 9.633, 20.398], [1.881, 2.48, 20.482], [9.377, 7.84, 24.667], [3.726, 9.624, 18.965], [0.312, 7.841, 23.142], [5.564, 7.839, 23.147], [2.976, 6.089, 24.243], [2.976, 2.592, 24.246], [4.126, 7.839, 24.671], [7.257, 6.072, 20.572], [2.977, 9.589, 24.245], [6.969, 2.59, 22.664], [6.932, 0.841, 24.617], [4.644, 7.829, 19.355], [2.983, 7.348, 16.874], [8.655, 7.034, 15.137], [6.166, 6.075, 15.26], [1.902, 1.302, 17.076], [0.973, 2.586, 15.988], [1.3, 8.459, 18.791], [3.455, 6.198, 19.154], [1.214, 1.9, 12.705], [3.95, 0.16, 14.166], [9.426, 3.472, 13.168], [6.348, 9.561, 18.845], [9.954, 7.821, 17.182], [6.212, 9.669, 16.816], [6.772, 3.329, 16.496], [10.026, 0.658, 17.066], [4.544, 6.33, 16.074], [10.202, 3.555, 14.92], [1.757, 9.96, 16.409], [0.956, 4.897, 14.357], [1.346, 8.232, 16.879], [0.943, 7.376, 15.114], [4.547, 4.769, 17.089], [8.619, 5.981, 18.972], [7.935, 9.978, 15.944], [3.304, 6.164, 14.557]]}, "structure_after_r2SCAN": {"cell_angstrom": [10.5, 10.5, 30.0], "elements": "O O O Si O Si Si Si O O O O O O Si O Si Si O O O O O O Si O Si O O Si Si Si O Si O O O Si Si O O O O O O O O Si O O O Si O Si O O O O O O Si O Si O Si O Si O Si O Si O O O O O O O Hf O O O O O O Hf Hf Hf O Hf O Hf O O Hf O O O O O O O O O O Hf O O Hf O O O O Hf O Hf Hf O O O O Hf O Hf O O Hf O O O Hf Hf O O Hf Hf Hf Hf O Hf Hf O O Hf O Ba O Ta O O O O Ta O O O Ta Ba O Ta Ta O O Ta O O O O O", "tags": "1010001111111110011110001100010101011111001110111010111000000010011100001121121121221222111112221212112112221122111122222121122111112122222122211111111111111111111111111", "positions_angstrom": [[6.412, 7.885, 11.463], [4.009, 0.845, 5.924], [4.601, 9.656, 12.393], [4.506, 9.771, 6.039], [3.148, 3.468, 6.391], [2.521, 4.906, 6.988], [3.77, 5.066, 9.903], [9.346, 2.921, 9.388], [6.894, 0.256, 12.053], [10.528, 5.82, 10.543], [8.899, 1.962, 14.957], [0.488, -0.005, 11.463], [2.754, 5.97, 10.713], [10.217, -0.109, 14.137], [6.103, 1.713, 12.188], [4.399, 2.02, 8.284], [7.486, 9.611, 6.23], [3.974, 2.089, 9.895], [5.08, 1.602, 13.453], [2.654, 1.22, 10.365], [5.731, 7.75, 16.775], [7.993, 0.663, 6.089], [10.472, 0.589, 6.473], [8.596, 8.468, 5.816], [5.918, 9.497, 11.513], [7.721, 6.212, 9.773], [9.773, 7.464, 6.372], [3.448, 8.718, 5.328], [9.188, 4.302, 8.501], [1.166, 1.46, 11.011], [3.411, 1.947, 6.986], [9.022, 6.431, 10.697], [0.634, 7.739, 5.482], [1.842, 6.242, 13.906], [2.069, 1.305, 7.645], [2.253, 10.048, 13.488], [1.365, 6.987, 12.518], [9.346, 0.489, 15.42], [1.375, 6.706, 10.942], [8.289, 3.228, 10.542], [2.666, 6.396, 6.28], [0.243, 10.16, 8.869], [9.335, 8.067, 10.449], [3.475, 3.557, 10.31], [3.319, 2.115, 18.065], [9.349, 5.873, 6.299], [5.74, 9.846, 9.936], [0.876, 0.244, 13.056], [1.352, 8.014, 9.983], [8.902, 1.745, 8.367], [5.294, 1.865, 10.795], [9.834, 4.478, 7.013], [5.262, 5.459, 10.448], [8.265, 3.864, 12.022], [0.267, 2.456, 10.081], [1.863, 9.152, 7.168], [10.144, 7.732, 7.949], [6.03, 9.548, 5.457], [9.42, 3.087, 6.207], [0.948, 4.583, 7.162], [9.185, 1.55, 6.767], [3.348, 5.159, 8.345], [6.262, 6.725, 10.276], [7.209, 9.273, 7.793], [2.166, 7.961, 6.053], [6.936, 3.084, 12.6], [10.478, 8.577, 9.328], [8.408, 5.55, 12.023], [1.078, 0.036, 7.529], [4.611, 9.432, 7.636], [5.838, 8.989, 8.591], [5.655, 7.423, 8.98], [0.792, 2.692, 18.45], [0.811, 5.83, 18.686], [1.866, 4.291, 24.232], [5.919, 2.698, 18.639], [8.564, 7.696, 20.41], [4.304, 0.782, 24.282], [9.966, 0.929, 18.901], [8.711, 2.616, 18.515], [1.901, 2.544, 22.276], [9.294, 4.567, 15.584], [1.864, 0.791, 24.229], [7.117, 7.786, 24.233], [0.673, 0.858, 20.646], [5.742, 4.285, 22.759], [0.494, 4.288, 22.757], [8.41, 6.034, 23.857], [0.727, 4.187, 20.636], [7.352, 2.581, 20.154], [3.223, 4.108, 20.116], [2.16, 6.093, 20.152], [6.093, 5.997, 18.713], [4.307, 4.284, 24.283], [5.742, 0.783, 22.76], [9.555, 0.787, 24.285], [3.356, 7.866, 20.456], [1.903, 9.536, 22.275], [5.109, 9.499, 15.025], [9.558, 4.286, 24.282], [1.506, 0.329, 18.498], [9.301, 9.53, 18.921], [9.874, 2.539, 22.467], [3.357, 0.848, 20.376], [8.534, 4.252, 20.484], [8.408, 9.534, 23.858], [9.878, 9.539, 22.469], [4.625, 2.534, 22.469], [7.646, 9.516, 20.234], [3.377, 1.255, 15.475], [7.152, 6.036, 22.274], [9.876, 6.036, 22.463], [5.708, 0.767, 16.893], [4.774, 4.44, 18.869], [6.057, 7.85, 20.582], [9.98, 4.276, 19.034], [8.407, 2.536, 23.86], [4.627, 9.533, 22.467], [7.153, 9.53, 22.276], [7.117, 4.288, 24.23], [1.866, 7.785, 24.226], [4.823, 0.849, 18.902], [1.903, 6.033, 22.27], [10.042, 7.582, 18.907], [0.764, 7.759, 20.644], [4.627, 6.034, 22.466], [0.491, 0.79, 22.759], [6.037, 0.768, 20.524], [8.511, 0.889, 20.383], [5.971, 4.31, 20.617], [2.244, 9.536, 20.072], [2.075, 2.42, 20.1], [9.558, 7.784, 24.279], [3.938, 9.563, 18.602], [0.494, 7.785, 22.754], [5.745, 7.783, 22.76], [3.158, 6.033, 23.855], [3.157, 2.535, 23.858], [4.307, 7.783, 24.283], [7.439, 6.002, 20.191], [3.158, 9.532, 23.857], [7.15, 2.534, 22.277], [7.114, 0.785, 24.23], [4.828, 7.748, 18.98], [3.258, 7.429, 16.478], [8.781, 7.018, 14.914], [6.32, 5.95, 14.861], [1.946, 1.32, 16.881], [1.062, 2.542, 15.683], [1.553, 8.315, 18.464], [3.618, 6.139, 18.748], [1.251, 1.846, 12.66], [3.986, 0.145, 14.069], [9.533, 3.4, 12.846], [6.547, 9.453, 18.485], [10.128, 7.886, 16.875], [6.356, 9.598, 16.533], [6.783, 3.232, 15.965], [10.168, 0.626, 16.794], [4.712, 6.28, 15.685], [10.342, 3.492, 14.59], [1.883, 9.969, 16.122], [1.118, 4.789, 13.971], [1.553, 8.22, 16.57], [1.072, 7.201, 14.944], [4.676, 4.725, 16.7], [8.802, 5.922, 18.585], [8.054, 9.937, 15.657], [3.436, 6.096, 14.192]]}, "run_times": ["melt and quench of 2 cells with the learned potential PET-MAD, 64 runs (169 atoms): 2,035 to 5,130 s each on 4 vCPUs (AMD EPYC, Intel Xeon).", "r²SCAN relaxation, 128 runs (169 atoms): 124 to 1,449 s each on 16 vCPUs (AMD EPYC, Intel Xeon).", "HSE06 single point, 4 runs (169 atoms): 440 to 736 s each on 16 vCPUs (AMD EPYC, Intel Xeon)."]}